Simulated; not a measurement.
{"fragment": "Ti(CH3)2Cp2", "formula": "TiC12H16", "covered_by": "Ti*, 32 in the cell, or 17.6 a nm²", "abbreviations": {"Cp": "cyclopentadienyl, C5H5"}, "face": "C54-TiSi₂(111)", "about": "Part of a network of reactions for the thermal atomic layer deposition of TiSi2 on itself. The slab was cut from the crystal at rev-vdW-DF2's lattice (a = 4.805, b = 8.267, c = 8.541 Å), and is 6.9 Å thick, with its lowest 42% of atoms held and Si outermost. In rev-vdW-DF2 it had the lowest surface energy of 26 endings of 9 low-index faces that aren't polar, each in its smallest cell, at chemical potentials midway between those of the film's equilibria with its two neighbouring solids. In rev-vdW-DF2's tests of this slab with Cl, CO and an adatom, a finer k-mesh than the energies' moved an energy of adsorption by up to 0.01 eV (1.1%), a wider cell (where the site was the same) by 0.006 eV (0.5%), and more held layers by 0.04 eV (3.5%), where the percentages are of those energies' mean size. The film is taken to be this form of the crystal, though it may grow in another, or be amorphous.", "method": "Plane-wave PAW DFT in our DFT code. rev-vdW-DF2 made the structures and vibrations, from starts that learned potentials proposed, and r²SCAN+rVV10, optB88-vdW and RPBE are single points on those structures. optB88-vdW is close kin to rev-vdW-DF2, so their agreement shows little. RPBE has no dispersion, so it binds large fragments too weakly, to the slab and to each other. A star marks what is adsorbed. Energies are electronic, with no zero-point energy unless they say so. PET-MAD ran with D3 dispersion. The slab is Ti32Si64, with its lowest 40 atoms held, in a cell of 1.82 nm² by 30 Å, with a dipole correction. Its k-mesh is 2×2 shifted for structures and 2×2 shifted for energies, which are extrapolated from a Gaussian smearing of 0.2 eV. Each energy had a search for lower electronic states. rev-vdW-DF2's also tested for a magnet, and the other methods have spin only where it found one. In a bond or a structure the slab's atoms are marked (s) and the layer's (l), and z is from the slab's highest atom under the layer alone. Atoms count as bonded within 1.22 times the sum of their covalent radii plus 0.1 Å, and hollows of different stacking aren't told apart. Wavenumbers are with the slab held still, so by the reduced mass the stretch of a bond to one of its atoms is too low, by up to about half where that atom is much the lighter. The layer is held still too, so the stretch of a heavy atom's bond to one of its light atoms can be several times too low. The layer serves as the surface. Its atoms stay near their places in the lowest arrangement found in which all touch the slab, and none of the slab's moves by over about 1.8 Å. Each energy is taken against that layer alone. Whatever the equation names is added to the whole layer. Whether such a layer would form, or last at a process's temperature, isn't tested here.", "the_layer_alone_in_rev-vdW-DF2": {"copies_by_their_bonds": {"Ti to 3 Si and 1 Ti": 8, "Ti to 1 Si": 8, "Ti to 2 Si": 8, "Ti to 4 Si and 2 Ti": 8}, "contacts_of_bonding_length_between_copies": {"Ti–Ti": 104}, "it_rebuilds_the_face": "It moves atoms of the slab by up to about 0.9 Å."}, "known_errors": ["Against 9 binding energies of H, O and small molecules on Ru, Rh and Ir, derived from measurements, the mean absolute error was 0.33 eV (29% of the mean size) in rev-vdW-DF2, 0.49 (43%) in r²SCAN+rVV10, 0.33 (29%) in optB88-vdW and 0.29 (25%) in RPBE. In rev-vdW-DF2, all of them were too strong. RPBE's error is mostly that of NH₃ and two alkanes, which it binds too weakly or not at all. In rev-vdW-DF2, 7 differences between them of over 0.2 eV (0.61 on average) were 25% off, and 100% had the right sign. So rev-vdW-DF2 missed our pass mark (0.2 eV and 25%, with differences under 50% off and 85% right in sign). Trends between faces are barely tested. No measured case had a halogen, a precursor or a large ligand, or was on Mo or a compound.", "In all 26 whole reactions that were checked against tabulated enthalpies (of metal halides, carbonyls and RuO₄), all four methods put the way from the gaseous precursor to the film too far uphill, by a mean 1.6 to 1.9 eV a molecule (47% to 57% of the mean size). Their spread doesn't show this error, and how it's shared among the steps is unknown.", "That check is of clean faces. Among spectators only two values were checked, water's binding among O on Ru and CO's barrier to burning among O on Rh (with 0.44 of a layer, against the measured 0.5), and the mean absolute error was 0.18 eV (20% of the mean size) in rev-vdW-DF2, 0.33 (37%) in r²SCAN+rVV10, 0.18 (21%) in optB88-vdW and 0.27 (30%) in RPBE. These are too few for a pass.", "A lower arrangement may exist. A fragment that is no step's reactant has seldom had such a start.", "Of 161 random states and tops on covered faces, a search twice as long from another seed found one lower by over 0.1 eV for 29 (18%), by 1.12 eV at most, and only a higher one for 25. It found one for 1 of the 2 that had none.", "In 14 random cases with no spin in the narrower cells, VASP's r²SCAN+rVV10 gave the saddles' heights over their two ends within 0.008 eV of this program's on average (1.0% of their mean size), and 0.04 eV at worst."], "search": "The learned potential PET-MAD relaxed 112 starts, and then 96 changes to the lowest. The starts brought the free molecule down onto the layer, so a lower form may lie behind a barrier. Another learned potential relaxed the lowest again, with more starts. DFT relaxed 3 of the proposed structures.", "reaction": "Ti(CH3)2Cp2(g) → Ti(CH3)2Cp2*", "its_energy_eV": {"covered": {"rev-vdW-DF2": -2.85, "r²SCAN+rVV10": -3.06, "optB88-vdW": -2.8, "RPBE": -0.73, "range": "2.33 eV, 99% of their mean size (0.26 eV without RPBE)", "signs": "agree"}, "clean": {"rev-vdW-DF2": -0.67, "r²SCAN+rVV10": -0.7, "optB88-vdW": -0.81, "RPBE": 0.37}}, "rise_from_the_clean_face_eV": {"rev-vdW-DF2": -2.18, "r²SCAN+rVV10": -2.35, "optB88-vdW": -2.0, "RPBE": -1.1, "range": "1.25 eV, 66% of their mean size (0.35 eV without RPBE)", "signs": "agree"}, "in_rev-vdW-DF2": {"bonded": "Ti to 1 Ti; C to 1 Ti (×2); H to 1 Ti; C to 2 Ti (×4); H to 2 Ti; C to 3 Ti", "bonded_on_the_clean_face": "no bond to the slab", "bonds_to_the_slab_Å": {"Ti1–Ti(l)": [3.15], "C2–Ti(l)": [2.51], "H4–Ti(l)": [2.03], "C6–Ti(l)": [2.52], "C10–Ti(l)": [2.18, 2.35], "C12–Ti(l)": [2.26, 2.35], "C14–Ti(l)": [2.44, 2.53], "H15–Ti(l)": [1.98, 2.04], "C16–Ti(l)": [2.32, 2.35, 2.48], "C18–Ti(l)": [2.2, 2.34]}, "own_bonds_Å": {"Ti1–C2": 2.18, "C2–H4": 1.15, "Ti1–C6": 2.21, "Ti1–C12": 2.55, "C10–C12": 1.5, "Ti1–C14": 2.07, "C12–C14": 1.52, "C14–H15": 1.2, "C14–C16": 1.52, "C10–C18": 1.53, "C16–C18": 1.52, "Ti1–C20": 2.37, "Ti1–C22": 2.35, "C20–C22": 1.43, "Ti1–C24": 2.38, "C22–C24": 1.42, "Ti1–C26": 2.4, "C24–C26": 1.42, "Ti1–C28": 2.41, "C20–C28": 1.42, "C26–C28": 1.42}, "bader_charge_e": -2.67, "bader_charges_e": {"Ti1": 1.67, "C2": -0.57, "C6": -0.51, "C10": -0.43, "C12": -0.45, "C14": -0.45, "C16": -0.46, "C18": -0.43, "C20": -0.14, "C22": -0.16, "C24": -0.14, "C26": -0.13, "C28": -0.12}, "work_function_eV": {"the_layer_alone": 3.52, "with_it": 3.27}, "moment_of_the_cell_μB": {"the_layer_alone": 6.02, "with_it": 0.05}, "wavenumbers_cm-1": "49 53 60 92 104 136 137 150 172 213 233 247 260 278 292 295 306 337 355 400 417 431 435 464 467 529 583 599 604 638 663 687 754 778 782 784 790 799 804 829 830 852 858 878 884 898 917 928 990 1004 1011 1014 1052 1056 1078 1120 1126 1163 1230 1232 1238 1250 1255 1336 1357 1363 1371 1397 1424 1432 1440 1791 2320 2582 2665 2725 2809 2853 2878 2902 2961 3014 3121 3126 3138 3141 3151", "sum_of_the_atoms_moments_without_their_signs_μB": {"about": "Some moments are opposed, so a change in the cell's moment may be one of their order.", "the_layer_alone": 6.6, "with_it": 5.5}, "structure_Å": "Ti1 0.00 0.00 5.29; C2 -1.66 1.28 4.69; H3 -2.46 1.10 5.43; H4 -2.29 1.45 3.74; H5 -1.24 2.29 4.89; C6 1.76 1.20 4.70; H7 1.25 1.88 3.96; H8 2.32 1.78 5.45; H9 2.42 0.43 4.23; C10 -1.13 -3.22 3.78; H11 -1.65 -3.68 4.65; C12 -1.14 -1.71 3.79; H13 -1.71 -1.30 4.67; C14 0.31 -1.28 3.70; H15 0.48 -0.24 3.11; C16 1.19 -2.46 3.34; H17 2.08 -2.50 4.04; C18 0.31 -3.68 3.52; H19 0.71 -4.39 4.26; C20 0.54 -1.78 6.77; H21 0.80 -2.75 6.36; C22 -0.77 -1.32 7.08; H23 -1.69 -1.90 6.96; C24 -0.68 0.01 7.57; H25 -1.50 0.63 7.89; C26 0.69 0.37 7.56; H27 1.10 1.34 7.85; C28 1.44 -0.73 7.07; H29 2.52 -0.75 6.92; Ti(l) -1.43 0.11 2.49; Ti(l) 2.81 1.73 2.47; Ti(l) -2.47 -2.47 2.00; Ti(l) -1.14 -4.90 2.40; Ti(l) 1.47 -0.99 1.56; Ti(l) 3.45 -2.91 2.44; Ti(l) 1.01 -3.59 1.29"}, "notes": ["Ti(CH3)2Cp2* is bound differently on the clean face (no bond to the slab), so the two faces' values are of unlike states."], "doubts": ["Some of these results are doubtful; see the notes after them."], "notes_on_the_results": {"doubts": ["Ti(CH3)2Cp2* had the program's warning on its electronic state: changed order.", "On PET-MAD 25 of 112 starts of Ti(CH3)2Cp2* broke up, so it may split as it lands. Its state is only the lowest that stayed whole.", "The layer alone has a moment in r²SCAN+rVV10 that differs from rev-vdW-DF2's by over 2 μB, so that energy may include the slab's own magnetism."]}, "run_times": ["a search for a fragment's layers with the learned potential PET-MAD (139 atoms): 6,732 s on 16 vCPUs (AMD EPYC).", "anneals by molecular dynamics, and relaxations with a learned potential, and not DFT (128 atoms): 128 s on one shared H100.", "relaxations with a learned potential, and not DFT, 2 runs (128 to 157 atoms): 1 to 38 s each on one shared H100.", "rev-vdW-DF2 relaxation of a slab in our DFT code, 8 runs (128 to 157 atoms): 574 to 1,920 s each on 16 vCPUs (AMD EPYC).", "rev-vdW-DF2 single point on a slab in our DFT code, with a search for lower electronic states, 4 runs (128 to 157 atoms): 407 to 1,818 s each on 16 vCPUs (AMD EPYC).", "a search for a fragment's poses with the learned potential PET-MAD (157 atoms): 2,262 s on 16 vCPUs (AMD EPYC).", "r²SCAN+rVV10 single point on a slab in our DFT code, with a search for lower electronic states, 2 runs (128 to 157 atoms): 966 to 1,563 s each on 16 vCPUs (AMD EPYC).", "optB88-vdW single point on a slab in our DFT code, with a search for lower electronic states, 2 runs (128 to 157 atoms): 341 to 388 s each on 16 vCPUs (AMD EPYC).", "RPBE single point on a slab in our DFT code, with a search for lower electronic states, 2 runs (128 to 157 atoms): 316 to 363 s each on 16 vCPUs (AMD EPYC).", "rev-vdW-DF2 force constants of an adsorbate by finite differences in our DFT code, 5 runs (157 atoms): 3,219 to 3,502 s each on 16 vCPUs (AMD EPYC)."]}